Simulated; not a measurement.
{"fragment": "SiN(CH3)2", "formula": "SiC2H6N", "face": "Mo(321)", "about": "Part of a network of reactions for the thermal atomic layer deposition of Mo on itself. The slab was cut from the crystal at rev-vdW-DF2's lattice (a = 3.149 Å), and is 8.2 Å thick, with its lowest 45% of atoms held. It has narrow (110) terraces, between close-packed steps. In rev-vdW-DF2's tests of this slab with Cl, CO and an adatom, a finer k-mesh than the energies' moved an energy of adsorption by up to 0.02 eV (0.9%), a wider cell (where the site was the same) by 0.010 eV (0.5%), and more held layers by 0.007 eV (0.4%), where the percentages are of those energies' mean size.", "method": "Plane-wave PAW DFT. rev-vdW-DF2 made the structures and vibrations, from starts that learned potentials proposed, and r²SCAN+rVV10, optB88-vdW and RPBE are single points on those structures. optB88-vdW is close kin to rev-vdW-DF2, so their agreement shows little, and RPBE has no dispersion, so it binds large fragments too weakly. A star marks what is adsorbed. Each fragment is alone in its cell on a clean face, where a film that grows is crowded and rough. Energies are electronic, with no zero-point energy unless they say so. The slab is Mo66, with its lowest 30 atoms held, in a cell of 1.11 nm² by 25 Å, with a dipole correction. Its k-mesh is 2×2 shifted for structures and 3×3 for energies, which are extrapolated from a Gaussian smearing of 0.2 eV. Each energy had a search for lower electronic states. rev-vdW-DF2's also tested for a magnet, and the other methods have spin only where it found one. Free molecules and solids were relaxed in rev-vdW-DF2 too, in cells and meshes of their own, and each method has one cutoff for them and the slab. Atoms count as bonded within 1.22 times the sum of their covalent radii plus 0.1 Å, and hollows of different stacking aren't told apart. Wavenumbers are with the slab held still, so by the reduced mass the stretch of a bond to one of its atoms is too low, by up to about half where that atom is much the lighter.", "search": "The learned potential PET-MAD relaxed 112 starts, which were made by docking it at random sites. It then tried 64 changes to the lowest. Another learned potential relaxed 144 more starts. DFT relaxed 5 of the proposed structures.", "known_errors": ["Against 9 binding energies of H, O and small molecules on Ru, Rh and Ir, derived from measurements, the mean absolute error was 0.33 eV (29% of the mean size) in rev-vdW-DF2, 0.49 (43%) in r²SCAN+rVV10, 0.33 (29%) in optB88-vdW and 0.29 (25%) in RPBE. In rev-vdW-DF2, all of them were too strong. RPBE's error is mostly that of NH₃ and two alkanes, which it binds too weakly or not at all. In rev-vdW-DF2, 7 differences between them of over 0.2 eV (0.61 on average) were 25% off, and 100% had the right sign. So rev-vdW-DF2 missed our pass mark (0.2 eV and 25%, with differences under 50% off and 85% right in sign). Trends between faces are barely tested. No measured case had a halogen, a precursor or a large ligand, or was on Mo or a compound.", "A random 75 early fragments were searched again, about three times as hard and from another seed. In rev-vdW-DF2 that found a state over 0.1 eV lower (3% of a mean formation energy) in 6 of them, by at most 0.8 eV. The larger ones among them had had about 50 to 65 starts on PET-MAD, where later ones have 112."], "formation_energy_eV": {"reaction": "2 CH4(g) + NH3(g) + SiH4(g) → SiN(CH3)2* + 4.5 H2(g)", "rev-vdW-DF2": -0.95, "r²SCAN+rVV10": -0.94, "optB88-vdW": -0.83, "RPBE": 0.44, "range": "1.39 eV, 176% of their mean size (0.12 eV without RPBE)", "signs": "differ, but only by RPBE's"}, "in_rev-vdW-DF2": {"bonded": "N to 1 Mo; Si to 5 Mo", "bonds_to_the_slab_Å": {"N5–Mo(s)": [2.33], "Si10–Mo(s)": [2.46, 2.48, 2.68, 2.74, 2.97]}, "own_bonds_Å": {"C1–N5": 1.47, "N5–C6": 1.48, "N5–Si10": 1.84}, "bader_charge_e": -0.44, "bader_charges_e": {"C1": 0.31, "N5": -1.37, "C6": 0.29, "Si10": 0.28}, "work_function_eV": {"clean": 4.45, "with_it": 3.83}, "d_band_centre_of_the_bonded_atoms_when_clean_eV": -0.21, "largest_move_of_a_slab_atom_Å": 0.14, "wavenumbers_cm-1": "65 106 124 175 208 230 232 260 318 360 413 569 891 1010 1070 1102 1124 1200 1377 1396 1404 1428 1433 1444 2858 2898 2926 2961 2981 2999", "poses_and_their_eV_above_it_on_the_structures_mesh": [["N to 1 Mo; Si to 5 Mo", 0.0], ["N to 1 Mo; Si to 5 Mo", 0.15], ["N to 1 Mo; Si to 6 Mo", 0.25], ["N to 1 Mo; Si to 6 Mo", 0.29]], "structure_Å": "C1 0.00 0.00 2.92; H2 -0.81 0.53 2.38; H3 -0.43 -0.89 3.41; H4 0.38 0.69 3.69; N5 1.07 -0.40 1.99; C6 2.20 -0.98 2.76; H7 1.87 -1.91 3.24; H8 2.55 -0.28 3.53; H9 3.04 -1.20 2.08; Si10 1.54 0.76 0.64; Mo(s) 0.49 -1.65 0.11; Mo(s) 0.39 1.04 -1.54; Mo(s) 2.43 -0.84 -1.40; Mo(s) 1.37 3.43 -0.66; Mo(s) 3.43 1.58 -0.71"}, "run_times": ["a search for a fragment's poses with the learned potential PET-MAD (76 atoms): 269 s on 16 vCPUs (Intel Xeon).", "relaxations with a learned potential, and not DFT (76 atoms): 9 s on one shared H100.", "rev-vdW-DF2 relaxation of a slab, 6 runs (66 to 76 atoms): 29 to 333 s each on 16 vCPUs (AMD EPYC, Intel Xeon).", "rev-vdW-DF2 single point on a slab, with a search for lower electronic states, 3 runs (66 to 76 atoms): 16 to 461 s each on 16 vCPUs (AMD EPYC, Intel Xeon).", "r²SCAN+rVV10 single point on a slab, with a search for lower electronic states, 2 runs (66 to 76 atoms): 117 to 224 s each on 16 vCPUs (AMD EPYC, Intel Xeon).", "optB88-vdW single point on a slab, with a search for lower electronic states, 2 runs (66 to 76 atoms): 36 to 156 s each on 16 vCPUs (AMD EPYC, Intel Xeon).", "RPBE single point on a slab, with a search for lower electronic states, 2 runs (66 to 76 atoms): 34 to 67 s each on 16 vCPUs (AMD EPYC, Intel Xeon).", "rev-vdW-DF2 force constants of an adsorbate by finite differences in the DFT code, 2 runs (76 atoms): 773 to 1,162 s each on 16 vCPUs (AMD EPYC, Intel Xeon)."]}